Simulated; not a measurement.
{"formula": "KV5S8", "space_group": "Cm", "property": "magnetic ground state among collinear orders", "method": {"name": "r²SCAN", "program": "dft", "known_error": "On insulators without a U in our tests, it told rightly whether a magnet has a net moment or is an antiferromagnet in 124 of 135, missed measured ordered moments by 0.4 μB on average, and gave an order to 9 of 22 that really have none. Its competing phases and elements may have used one too. Put on one zero, their energies agreed within 0.13 meV per atom in nine of ten, but about one magnetic run in fifty ended in another state."}, "notes": ["The moments are spins alone, and a site's is that within a sphere whose radius is about 0.4 of its atom's shortest bond.", "A label such as V3 counts that element's sites, in the structure's order."], "caution": "Some of these results are doubtful; see the notes after them.", "values": {"magnetic_order": "ferrimagnetic", "kind_of_order_is_decided_in_this_method": true, "net_moment_μB_per_formula_unit": 2.0, "magnetisation_T": 0.091, "site_moments_μB": {"V3": -1.57, "V1": -1.65, "V5": 1.61, "V2": 1.64, "V4": 1.67, "S1": 0.05, "S3": -0.08, "S6": -0.09, "S5": 0.08}, "list_of_orders": [{"order": "spins opposed in none of the V–V pairs at 3.11 Å, all at 3.18 Å, all at 3.83 Å, none at 4.49 Å, all at 4.53 Å and all at 4.75 Å", "energy_meV_per_magnetic_atom": -10.2}, {"order": "spins opposed in none of the V–V pairs at 3.11 Å, all at 3.18 Å, none at 3.83 Å, all at 4.49 Å, all at 4.53 Å and all at 4.75 Å", "energy_meV_per_magnetic_atom": -7.0}, {"order": "the ground state's order (spins opposed in none of the V–V pairs at 3.11 Å, half at 3.18 Å, all at 3.83 Å, half at 4.49 Å, all at 4.53 Å and half at 4.75 Å)", "energy_meV_per_magnetic_atom": -3.9}, {"order": "parallel spins", "energy_meV_per_magnetic_atom": 0}, {"order": "spins opposed in all of the V–V pairs at 3.11 Å, none at 3.18 Å, none at 3.83 Å, none at 4.49 Å, none at 4.53 Å and none at 4.75 Å", "energy_meV_per_magnetic_atom": 36}]}, "structure": {"cell": {"a": 17.658, "b": 3.504, "c": 8.584, "beta": 105.26}, "sites": [["K", "2a", 0, 0, 0], ["V", "2a", 0.1521, 0, 0.4851], ["V", "2a", 0.2143, 0, 0.8561], ["V", "2a", 0.5082, 0, 0.4981], ["V", "2a", 0.792, 0, 0.1544], ["V", "2a", 0.8456, 0, 0.5263], ["S", "2a", 0.0771, 0, 0.6681], ["S", "2a", 0.2616, 0, 0.3439], ["S", "2a", 0.3403, 0, 0.0163], ["S", "2a", 0.4187, 0, 0.6813], ["S", "2a", 0.5866, 0, 0.3161], ["S", "2a", 0.6655, 0, 0.993], ["S", "2a", 0.7388, 0, 0.6634], ["S", "2a", 0.9266, 0, 0.3447]], "relaxed_in": "r²SCAN", "starting_structure": "a calculated one from the Materials Project"}, "ground_state": {"method": "r²SCAN", "program": "dft", "energy_above_hull_meV_per_atom": 0}, "notes_on_the_results": {"notes": ["By their coarse meshes of k-points, the list's energies can be several meV off.", "The crystal's relaxation began in space group C2/m with 14 atoms in the primitive cell, and didn't keep that symmetry.", "Spins are opposed in all of the V1–V2 pairs at 3.08 Å and in none of the V2–V4 pairs at 3.11 Å.", "This is the lowest state found from 32 collinear starts. The list's distances and energies, per V, are from rougher runs with fewer k-points, on the structure to which parallel spins first relaxed. With the two compared states relaxed and with the full k-points, this state lies 19.7 meV per V below parallel spins. The order that is lowest in the list was relaxed too, and ended clearly higher. The list leaves out further states, from +6.8 up.", "This order ends lower than in the list, after a relaxation that shifts atoms by up to 0.13 Å.", "Parallel spins gain 12.4 meV per V by a distortion that changes the crystal's symmetry, to which an opposed order led, and the comparison allows for that.", "Calculated moments can open a gap as narrow as this crystal's in one that is really a metal, as r²SCAN's do in TaSe₂, though a real gap may also be wider."]}}